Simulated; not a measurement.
{"formula": "Tl4PuSe4", "space_group": "C2/m", "property": "refractive index and optical absorption", "method": {"name": "r²SCAN+rVV10 by independent particles, moved to HSE06's gap, without excitons, local fields, phonons or spin–orbit coupling", "program": "dft", "known_error": "We have no test on magnets, and in our tests on 54 other crystals with direct gaps over 1.2 eV, it missed the refractive index measured below the gap by 3% on average."}, "notes": ["In a magnet one shift for all transitions is crude, and those within an ion's own shell, which colour many such crystals, are missing. With Tl and Pu, spin–orbit coupling could lower the edge by anything from almost nothing to about 1.2 eV, and no value from this spectrum is corrected for that. If p, d or f levels of Tl and Pu form a band edge, spin–orbit coupling mixes them, which can brighten a weak or forbidden transition, though not one that parity forbids, and can shrink the spread between polarisations. r²SCAN+rVV10 misplaces the f levels of Pu, so the transitions from or to them are unreliable.", "Spin–orbit coupling, which is left out, splits a partly filled f shell, and may change the gap and this spectrum markedly.", "The onsets share the error of HSE06's gap. We have no test on such magnets, and in our tests on four magnetic dioxides of actinides HSE06 missed the measured gap by 0.3 eV on average.", "Coordinates of k are in the reciprocal axes of the conventional cell.", "The remaining notes are on the crystal's structure and ground state.", "A partly filled 5f shell has several states in r²SCAN, and a calculation can end in one that is up to 0.1 eV per atom above the lowest, with another gap and another ranking of the magnetic orders.", "r²SCAN puts the filled 5f levels of plutonium too high and the empty ones too low, so the real gap may be much wider than r²SCAN's.", "r²SCAN+rVV10 can choose the wrong magnetic order, or give one to a crystal that really has none."], "caution": "Some of these results are doubtful; see the notes after them.", "values": {"refractive_index_at_long_wavelengths": 3.23, "electronic_permittivity": 10.4, "refractive_index_at_589_nm": 3.42, "refractive_index_at_589_nm_by_polarisation": {"along b": 3.39, "at 10° from c": 3.38, "nearly perpendicular to the bc plane": 3.5}, "birefringence_at_long_wavelengths": 0.132, "birefringence_at_589_nm": 0.114, "abbe_number": null, "onset_of_direct_absorption_at_1_per_μm_eV": 1.04, "onset_above_band_gap_eV": 0.53, "onset_of_direct_absorption_at_10_per_μm_eV": 1.76, "direct_absorption_at_589_nm_per_μm": 9.1, "efficiency_of_an_ideal_solar_cell_0.5_μm_thick_by_direct_absorption_percent": 10.7}, "structure": {"cell": {"a": 13.998, "b": 4.27, "c": 10.565, "beta": 120.98}, "sites": [["Tl", "4i", 0.1866, 0, 0.7589], ["Tl", "4i", 0.4215, 0, 0.5999], ["Pu", "2a", 0, 0, 0], ["Se", "4i", 0.1725, 0, 0.2955], ["Se", "4i", 0.3927, 0, 0.0583]], "relaxed_in": "r²SCAN+rVV10", "starting_structure": "a calculated one from the Alexandria database"}, "ground_state": {"method": "r²SCAN+rVV10", "program": "dft", "energy_above_hull_meV_per_atom": 0, "magnetic_order": "ferromagnetic", "kind_of_order_is_decided_in_this_method": false}, "notes_on_the_results": {"notes": ["Every transition is moved up by 0.43 eV, which makes the least direct gap 0.93 eV, as in HSE06. The band gap in HSE06 is 0.51 eV, and without phonons nothing is absorbed between the two.", "The transition across r²SCAN+rVV10's least direct gap, at the zone-boundary point k = (0, 0, 0.5), is forbidden or nearly so: its Kane energy 2|p|²/m is under 0.01 eV. The first transition at that point whose mean Kane energy is 1 eV or more lies 2.13 eV higher.", "Some polarisation reaches 1 per μm at 0.98 eV, and at 1.14 eV all of them do, a spread of 0.17 eV. The first polarisation lies at 12° from a and the last at 11° from c, 82° apart.", "Up to 8 eV, the mean ε₂, smoothed by 0.1 eV, has peaks of 3.6 at 1.8 eV and 16 at 4.2 eV.", "Light of 589 nm lies above the direct gap, so the index there is the real part of a complex one, which we haven't tested and which can change fast with the wavelength. The mean index rises by 0.3297 from 656 to 486 nm, for an Abbe number of 7.3, which doesn't count, since the crystal absorbs at or near those wavelengths.", "Sunlight (AM1.5G) offers 66.4 mA/cm² above the band gap of 0.51 eV, of which a film 500 nm thick on a mirror, with no reflection at its front, absorbs 47.3 by direct transitions. With only the radiative loss of a perfect absorber with that gap, a film's efficiency would be 10.7%. With so indirect a gap a real film also absorbs with a phonon's help, as silicon does, and could be far more efficient.", "The remaining notes are on the crystal's structure and ground state.", "The ground state's moments on plutonium are the spins alone, without the orbital moments that spin–orbit coupling brings. The real moments on plutonium, and their order, may be quite different, or they may vanish.", "The magnetic order is undecided, since the lowest states are too close to rank with confidence.", "The gap depends on the order: in r²SCAN+rVV10 and on the same k-points, another state, with opposed spins and no net moment, has a gap that is 0.06 eV wider."]}, "run_times": {"this_property": ["HSE06 single point with band energies, 5 runs (9 atoms, 30 k-points, spin-polarised): from 4.3 min to 9.7 min (both of those: bands at 11 k-points) on 16 vCPUs, summing to 35 min.", "PBEsol+U single point, 3 runs (9 atoms, 15 k-points, spin-polarised): 4 to 80 s each on 4 vCPUs, summing to 2.0 min.", "PBEsol+U search for the lowest filling of the orbitals (9 atoms, 15 k-points, spin-polarised, light settings): 2.3 min on 4 vCPUs (Intel Xeon).", "HSE06 single point with band energies, with its SCF unconverged, 2 runs (9 atoms, 30 k-points, bands at 5 k-points, spin-polarised): 40 s to 1.9 min each on 16 vCPUs.", "r²SCAN+rVV10 single point with independent-particle optics, 2 runs (9 atoms, 192 k-points, spin-polarised): 75 s (1 k-point for the optics, 27 empty bands) and 42 min (60 empty bands, k·p interpolation between the k-points) on 16 vCPUs (Intel Xeon).", "Together these used 22 vCPU-hours."]}}